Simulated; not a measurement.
{"formula": "MgH2", "space_group": "Pbca", "property": "effective masses", "method": {"name": "r²SCAN without spin–orbit coupling or phonons, as the bare bands' conductivity masses, averaged over each edge's carriers at 300 K", "program": "The DFT code and BoltzTraP2 26.3.1", "known_error": "In our tests against HSE06 with spin–orbit coupling, r²SCAN's mean masses were 8% off for the electrons of 12 semiconductors and 13% off for the holes of nine, which were mostly too light."}, "notes": ["A carrier's mass is the harmonic mean over directions.", "The distance to the next band is the least at one k-point, among the states within 0.1 eV of the edge.", "The remaining notes are on the crystal's structure and ground state.", "The gap in r²SCAN is typically 20 to 30% too narrow, by our tests."], "caution": "The crystal's structure or ground state is in some doubt; see the notes after the results.", "structure": {"cell": {"a": 4.743, "b": 9.294, "c": 4.87}, "sites": [["Mg", "8c", 0.2259, 0.117, 0.0305], ["H", "8c", 0.0129, 0.5255, 0.7578], ["H", "8c", 0.1605, 0.7041, 0.3782]], "relaxed_in": "r²SCAN", "starting_structure": "a calculated one from the Materials Project"}, "values": {"electron_mass_mₑ": 0.62, "electron_masses_by_direction_mₑ": {"along a": 0.42, "along b": 0.68, "along c": 1.0}, "electron_density_of_states_mass_mₑ": 0.66, "effective_density_of_conduction_states_at_300_K_per_cm3": 1.3e+19, "conduction_bottom_at": "Γ", "distance_to_the_next_conduction_band_eV": 0.43, "hole_mass_mₑ": 0.73, "hole_masses_by_direction_mₑ": {"along a": 0.45, "along c": 0.55, "along b": 13}, "hole_density_of_states_mass_mₑ": 1.3, "effective_density_of_valence_states_at_300_K_per_cm3": 3.6e+19, "valence_top_at": "Γ", "distance_to_the_next_valence_band_eV": 0.0}, "ground_state": {"method": "r²SCAN", "program": "dft", "energy_above_hull_meV_per_atom": 47, "magnetic_order": "none"}, "notes_on_the_results": {"notes": ["The remaining notes are on the crystal's structure and ground state.", "The crystal lies 47 meV per atom above another structure of this formula, a measured one (COD 4124639) in space group P4_2/mnm."]}, "run_times": {"this_property": ["r²SCAN single point with band energies, 6 runs (24 atoms, 48 k-points): from 6 s (bands at 56 k-points) to 11 s (bands at 320 k-points) on 16 vCPUs (AMD EPYC), summing to 50 s.", "BoltzTraP2, band interpolation and Boltzmann transport (24 atoms, 4 bands, 478 irreducible k-points): 15 s on 4 vCPUs (AMD EPYC).", "Together these used 14 vCPU-minutes."]}}